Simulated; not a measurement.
{"formula": "CsTi3O(PO4)(P2O7)2", "space_group": "Cm", "property": "infrared spectrum", "method": {"name": "r²SCAN, from the harmonic vibrations at Γ and the Born charges", "program": "dft", "known_error": "In our tests of r²SCAN on 200 measured infrared and Raman lines of 41 crystals, half of the frequencies were within 1.6% and nine in ten within 7%, soft ones worst, but no intensity was compared with a measurement."}, "notes": ["By symmetry, the optical modes are 43A′ + 38A″, seen in both Raman and infrared spectra.", "Only a few kinds of bond are examined in naming a mode's motion, so it may also stretch others.", "The lines are at their harmonic, transverse frequencies. Stability away from Γ wasn't calculated. Intensities are areas, averaged over directions and for a mole of the formula as it's written. A relative one has the largest as 100. Brackets give the direction of the field that is absorbed. Only the main shares of the kinetic energy are given.", "The remaining notes are on the crystal's structure and ground state.", "In a wide-gap oxide of Ti, V, Nb, Ta, Mo or W, the gap in r²SCAN is typically 0 to 15% below the measured edge of absorption, by our tests."], "structure": {"cell": {"a": 9.378, "b": 14.194, "c": 6.338, "beta": 105.8}, "sites": [["Cs", "2a", -0.0006, 0, 0.002], ["Ti", "2a", 0.3319, 0, 0.6798], ["Ti", "4b", 0.2309, 0.3769, 0.3431], ["P", "2a", 0.4283, 0, 0.221], ["P", "4b", 0.0975, 0.185, 0.5246], ["P", "4b", 0.1338, 0.3537, 0.794], ["O", "2a", 0.3251, 0, 0.3718], ["O", "2a", 0.3287, 0, 0.9845], ["O", "2a", 0.7829, 0, 0.3394], ["O", "4b", 0.024, 0.4109, 0.2623], ["O", "4b", 0.0965, 0.2454, 0.7384], ["O", "4b", 0.1717, 0.2408, 0.3825], ["O", "4b", 0.1792, 0.0954, 0.6191], ["O", "4b", 0.2177, 0.3558, 0.0341], ["O", "4b", 0.2345, 0.3878, 0.6584], ["O", "4b", 0.4374, 0.3374, 0.4119], ["O", "4b", 0.4864, 0.0955, 0.7432]], "relaxed_in": "r²SCAN", "starting_structure": "a calculated one from the Materials Project"}, "values": {"infrared_active_lines": 81, "strongest_line_cm-1": 1060, "its_intensity_km_per_mol": 4535, "total_intensity_km_per_mol": 40541, "highest_polar_longitudinal_frequency_cm-1": 1266, "lines": [{"frequency_cm-1": 34, "symmetry": "A″ (∥ b)", "relative_intensity": 0, "raman_active": true, "kinetic_energy": "Cs 81%"}, {"frequency_cm-1": 42, "symmetry": "A′ (⊥ b)", "relative_intensity": 0, "raman_active": true, "kinetic_energy": "Cs 82%"}, {"frequency_cm-1": 69, "symmetry": "A″ (∥ b)", "relative_intensity": 0, "raman_active": true, "kinetic_energy": "O 84%"}, {"frequency_cm-1": 71, "symmetry": "A′ (⊥ b)", "relative_intensity": 1, "raman_active": true, "kinetic_energy": "Cs 80%"}, {"frequency_cm-1": 98, "symmetry": "A″ (∥ b)", "relative_intensity": 0, "raman_active": true, "kinetic_energy": "O 77%"}, {"frequency_cm-1": 103, "symmetry": "A′ (⊥ b)", "relative_intensity": 0, "raman_active": true, "kinetic_energy": "O 83%"}, {"frequency_cm-1": 109, "symmetry": "A″ (∥ b)", "relative_intensity": 0, "raman_active": true, "kinetic_energy": "O 72%, P 20%"}, {"frequency_cm-1": 114, "symmetry": "A′ (⊥ b)", "relative_intensity": 0, "raman_active": true, "kinetic_energy": "O 85%"}, {"frequency_cm-1": 117, "symmetry": "A″ (∥ b)", "relative_intensity": 0, "raman_active": true, "kinetic_energy": "O 81%"}, {"frequency_cm-1": 136, "symmetry": "A′ (⊥ b)", "relative_intensity": 0, "raman_active": true, "kinetic_energy": "O 60%, Ti 23%, P 17%"}, {"frequency_cm-1": 153, "symmetry": "A″ (∥ b)", "relative_intensity": 0, "raman_active": true, "kinetic_energy": "O 70%, P 28%"}, {"frequency_cm-1": 157, "symmetry": "A′ (⊥ b)", "relative_intensity": 0, "raman_active": true, "kinetic_energy": "O 70%, P 21%"}, {"frequency_cm-1": 169, "symmetry": "A″ (∥ b)", "relative_intensity": 0, "raman_active": true, "kinetic_energy": "O 82%, P 16%"}, {"frequency_cm-1": 186, "symmetry": "A″ (∥ b)", "relative_intensity": 0, "raman_active": true, "kinetic_energy": "O 63%, Ti 18%, P 18%"}, {"frequency_cm-1": 190, "symmetry": "A′ (⊥ b)", "relative_intensity": 0, "raman_active": true, "kinetic_energy": "O 70%, P 18%"}, {"frequency_cm-1": 204, "symmetry": "A″ (∥ b)", "relative_intensity": 2, "raman_active": true, "kinetic_energy": "O 49%, Ti 28%, P 22%"}, {"frequency_cm-1": 206, "symmetry": "A′ (⊥ b)", "relative_intensity": 2, "raman_active": true, "kinetic_energy": "O 69%, P 22%"}, {"frequency_cm-1": 229, "symmetry": "A′ (⊥ b)", "relative_intensity": 3, "raman_active": true, "kinetic_energy": "O 77%", "motion": "turns P₂O₇ groups"}, {"frequency_cm-1": 232, "symmetry": "A″ (∥ b)", "relative_intensity": 25, "raman_active": true, "kinetic_energy": "Ti 55%, O 36%"}, {"frequency_cm-1": 236, "symmetry": "A′ (⊥ b)", "relative_intensity": 3, "raman_active": true, "kinetic_energy": "O 86%"}, {"frequency_cm-1": 248, "symmetry": "A′ (⊥ b)", "relative_intensity": 2, "raman_active": true, "kinetic_energy": "O 77%"}, {"frequency_cm-1": 253, "symmetry": "A″ (∥ b)", "relative_intensity": 6, "raman_active": true, "kinetic_energy": "O 72%, Ti 24%"}, {"frequency_cm-1": 256, "symmetry": "A″ (∥ b)", "relative_intensity": 5, "raman_active": true, "kinetic_energy": "O 91%"}, {"frequency_cm-1": 272, "symmetry": "A′ (⊥ b)", "relative_intensity": 0, "raman_active": true, "kinetic_energy": "O 70%, Ti 20%"}, {"frequency_cm-1": 274, "symmetry": "A″ (∥ b)", "relative_intensity": 0, "raman_active": true, "kinetic_energy": "O 58%, Ti 36%"}, {"frequency_cm-1": 284, "symmetry": "A″ (∥ b)", "relative_intensity": 1, "raman_active": true, "kinetic_energy": "O 84%", "motion": "bends P₂O₇ groups"}, {"frequency_cm-1": 289, "symmetry": "A′ (⊥ b)", "relative_intensity": 4, "raman_active": true, "kinetic_energy": "O 66%, Ti 25%"}, {"frequency_cm-1": 290, "symmetry": "A″ (∥ b)", "relative_intensity": 13, "raman_active": true, "kinetic_energy": "O 63%, Ti 33%"}, {"frequency_cm-1": 294, "symmetry": "A′ (⊥ b)", "relative_intensity": 7, "raman_active": true, "kinetic_energy": "O 79%, Ti 17%"}, {"frequency_cm-1": 298, "symmetry": "A′ (⊥ b)", "relative_intensity": 16, "raman_active": true, "kinetic_energy": "O 55%, Ti 34%"}, {"frequency_cm-1": 301, "symmetry": "A″ (∥ b)", "relative_intensity": 2, "raman_active": true, "kinetic_energy": "O 77%, Ti 18%"}, {"frequency_cm-1": 320, "symmetry": "A′ (⊥ b)", "relative_intensity": 64, "raman_active": true, "kinetic_energy": "O 64%, Ti 31%"}, {"frequency_cm-1": 330, "symmetry": "A″ (∥ b)", "relative_intensity": 14, "raman_active": true, "kinetic_energy": "O 76%, Ti 22%"}, {"frequency_cm-1": 330, "symmetry": "A′ (⊥ b)", "relative_intensity": 7, "raman_active": true, "kinetic_energy": "O 81%, Ti 18%"}, {"frequency_cm-1": 341, "symmetry": "A″ (∥ b)", "relative_intensity": 9, "raman_active": true, "kinetic_energy": "O 82%", "motion": "bends P₂O₇ groups"}, {"frequency_cm-1": 342, "symmetry": "A′ (⊥ b)", "relative_intensity": 14, "raman_active": true, "kinetic_energy": "O 78%", "motion": "bends P₂O₇ groups"}, {"frequency_cm-1": 357, "symmetry": "A″ (∥ b)", "relative_intensity": 0, "raman_active": true, "kinetic_energy": "O 91%", "motion": "bends P₂O₇ groups"}, {"frequency_cm-1": 372, "symmetry": "A′ (⊥ b)", "relative_intensity": 6, "raman_active": true, "kinetic_energy": "O 88%", "motion": "bends P₂O₇ groups"}, {"frequency_cm-1": 374, "symmetry": "A′ (⊥ b)", "relative_intensity": 36, "raman_active": true, "kinetic_energy": "O 53%, Ti 44%"}, {"frequency_cm-1": 388, "symmetry": "A′ (⊥ b)", "relative_intensity": 0, "raman_active": true, "kinetic_energy": "O 83%"}, {"frequency_cm-1": 396, "symmetry": "A″ (∥ b)", "relative_intensity": 12, "raman_active": true, "kinetic_energy": "O 91%", "motion": "bends P₂O₇ groups"}, {"frequency_cm-1": 414, "symmetry": "A″ (∥ b)", "relative_intensity": 0, "raman_active": true, "kinetic_energy": "O 94%", "motion": "bends PO₄ groups"}, {"frequency_cm-1": 424, "symmetry": "A′ (⊥ b)", "relative_intensity": 1, "raman_active": true, "kinetic_energy": "O 96%", "motion": "bends P₂O₇ groups"}, {"frequency_cm-1": 468, "symmetry": "A′ (⊥ b)", "relative_intensity": 15, "raman_active": true, "kinetic_energy": "O 68%, Ti 23%"}, {"frequency_cm-1": 482, "symmetry": "A″ (∥ b)", "relative_intensity": 3, "raman_active": true, "kinetic_energy": "O 82%", "motion": "bends P₂O₇ groups"}, {"frequency_cm-1": 488, "symmetry": "A′ (⊥ b)", "relative_intensity": 4, "raman_active": true, "kinetic_energy": "O 75%, Ti 20%"}, {"frequency_cm-1": 497, "symmetry": "A′ (⊥ b)", "relative_intensity": 5, "raman_active": true, "kinetic_energy": "O 76%", "motion": "bends P₂O₇ groups"}, {"frequency_cm-1": 515, "symmetry": "A″ (∥ b)", "relative_intensity": 2, "raman_active": true, "kinetic_energy": "O 53%, P 36%", "motion": "bends P₂O₇ groups"}, {"frequency_cm-1": 531, "symmetry": "A′ (⊥ b)", "relative_intensity": 3, "raman_active": true, "kinetic_energy": "O 61%, P 27%", "motion": "bends P₂O₇ groups"}, {"frequency_cm-1": 537, "symmetry": "A″ (∥ b)", "relative_intensity": 18, "raman_active": true, "kinetic_energy": "O 63%, P 32%", "motion": "bends P₂O₇ groups"}, {"frequency_cm-1": 557, "symmetry": "A′ (⊥ b)", "relative_intensity": 7, "raman_active": true, "kinetic_energy": "O 55%, P 28%, Ti 17%", "motion": "bends P₂O₇ groups"}, {"frequency_cm-1": 557, "symmetry": "A″ (∥ b)", "relative_intensity": 2, "raman_active": true, "kinetic_energy": "O 61%, P 37%", "motion": "bends P₂O₇ groups"}, {"frequency_cm-1": 569, "symmetry": "A′ (⊥ b)", "relative_intensity": 3, "raman_active": true, "kinetic_energy": "O 56%, P 33%", "motion": "bends P₂O₇ groups"}, {"frequency_cm-1": 576, "symmetry": "A′ (⊥ b)", "relative_intensity": 0, "raman_active": true, "kinetic_energy": "O 56%, P 29%"}, {"frequency_cm-1": 597, "symmetry": "A″ (∥ b)", "relative_intensity": 0, "raman_active": true, "kinetic_energy": "O 65%, P 32%", "motion": "bends P₂O₇ groups"}, {"frequency_cm-1": 599, "symmetry": "A′ (⊥ b)", "relative_intensity": 0, "raman_active": true, "kinetic_energy": "O 62%, P 31%", "motion": "bends P₂O₇ groups"}, {"frequency_cm-1": 610, "symmetry": "A′ (⊥ b)", "relative_intensity": 1, "raman_active": true, "kinetic_energy": "O 67%, P 28%", "motion": "bends PO₄ groups"}, {"frequency_cm-1": 612, "symmetry": "A″ (∥ b)", "relative_intensity": 2, "raman_active": true, "kinetic_energy": "O 67%, P 27%", "motion": "bends P₂O₇ groups"}, {"frequency_cm-1": 629, "symmetry": "A′ (⊥ b)", "relative_intensity": 0, "raman_active": true, "kinetic_energy": "O 68%, P 23%", "motion": "bends P₂O₇ groups"}, {"frequency_cm-1": 640, "symmetry": "A″ (∥ b)", "relative_intensity": 0, "raman_active": true, "kinetic_energy": "O 67%, P 21%", "motion": "bends PO₄ groups"}, {"frequency_cm-1": 692, "symmetry": "A″ (∥ b)", "relative_intensity": 46, "raman_active": true, "kinetic_energy": "O 89%", "motion": "stretches Ti–O"}, {"frequency_cm-1": 754, "symmetry": "A″ (∥ b)", "relative_intensity": 0, "raman_active": true, "kinetic_energy": "P 55%, O 45%", "motion": "stretches P–O symmetrically"}, {"frequency_cm-1": 759, "symmetry": "A′ (⊥ b)", "relative_intensity": 5, "raman_active": true, "kinetic_energy": "P 56%, O 43%", "motion": "stretches P–O symmetrically"}, {"frequency_cm-1": 937, "symmetry": "A′ (⊥ b)", "relative_intensity": 13, "raman_active": true, "kinetic_energy": "O 78%, P 21%", "motion": "stretches P–O"}, {"frequency_cm-1": 939, "symmetry": "A″ (∥ b)", "relative_intensity": 77, "raman_active": true, "kinetic_energy": "O 78%, P 22%", "motion": "stretches P–O"}, {"frequency_cm-1": 984, "symmetry": "A′ (⊥ b)", "relative_intensity": 58, "raman_active": true, "kinetic_energy": "O 58%, P 41%", "motion": "stretches P–O antisymmetrically"}, {"frequency_cm-1": 1008, "symmetry": "A′ (⊥ b)", "relative_intensity": 52, "raman_active": true, "kinetic_energy": "O 63%, P 36%", "motion": "stretches P–O antisymmetrically"}, {"frequency_cm-1": 1022, "symmetry": "A″ (∥ b)", "relative_intensity": 10, "raman_active": true, "kinetic_energy": "O 59%, P 40%", "motion": "stretches P–O antisymmetrically"}, {"frequency_cm-1": 1040, "symmetry": "A′ (⊥ b)", "relative_intensity": 6, "raman_active": true, "kinetic_energy": "O 94%", "motion": "stretches P–O"}, {"frequency_cm-1": 1044, "symmetry": "A″ (∥ b)", "relative_intensity": 10, "raman_active": true, "kinetic_energy": "O 63%, P 37%", "motion": "stretches P–O antisymmetrically"}, {"frequency_cm-1": 1060, "symmetry": "A′ (⊥ b)", "relative_intensity": 100, "raman_active": true, "kinetic_energy": "O 71%, P 29%", "motion": "stretches P–O antisymmetrically"}, {"frequency_cm-1": 1061, "symmetry": "A″ (∥ b)", "relative_intensity": 0, "raman_active": true, "kinetic_energy": "O 71%, P 28%", "motion": "stretches P–O antisymmetrically"}, {"frequency_cm-1": 1066, "symmetry": "A′ (⊥ b)", "relative_intensity": 72, "raman_active": true, "kinetic_energy": "O 62%, P 37%", "motion": "stretches P–O antisymmetrically"}, {"frequency_cm-1": 1078, "symmetry": "A″ (∥ b)", "relative_intensity": 20, "raman_active": true, "kinetic_energy": "O 72%, P 28%", "motion": "stretches P–O antisymmetrically"}, {"frequency_cm-1": 1088, "symmetry": "A′ (⊥ b)", "relative_intensity": 35, "raman_active": true, "kinetic_energy": "O 83%, P 16%", "motion": "stretches P–O"}, {"frequency_cm-1": 1089, "symmetry": "A″ (∥ b)", "relative_intensity": 25, "raman_active": true, "kinetic_energy": "O 71%, P 28%", "motion": "stretches P–O antisymmetrically"}, {"frequency_cm-1": 1110, "symmetry": "A′ (⊥ b)", "relative_intensity": 12, "raman_active": true, "kinetic_energy": "O 60%, P 39%", "motion": "stretches P–O antisymmetrically"}, {"frequency_cm-1": 1112, "symmetry": "A″ (∥ b)", "relative_intensity": 1, "raman_active": true, "kinetic_energy": "O 84%, P 16%", "motion": "stretches P–O symmetrically"}, {"frequency_cm-1": 1144, "symmetry": "A′ (⊥ b)", "relative_intensity": 9, "raman_active": true, "kinetic_energy": "O 83%, P 17%", "motion": "stretches P–O"}, {"frequency_cm-1": 1212, "symmetry": "A″ (∥ b)", "relative_intensity": 8, "raman_active": true, "kinetic_energy": "O 65%, P 34%", "motion": "stretches P–O antisymmetrically"}, {"frequency_cm-1": 1246, "symmetry": "A′ (⊥ b)", "relative_intensity": 6, "raman_active": true, "kinetic_energy": "O 66%, P 34%", "motion": "stretches P–O antisymmetrically"}]}, "ground_state": {"method": "r²SCAN", "program": "dft", "energy_above_hull_meV_per_atom": 0, "magnetic_order": "none"}, "notes_on_the_results": {"notes": ["The Born charges, as means over directions and each element's atoms, are 1.36 for Cs, 5.78 for Ti, 4.46 for P and −2.16 for O. A line's dipole needn't follow from the mean Born charges, since their principal values run from 1.05 to 1.68 for Cs, from 2.94 to 5.71 for P and from −5.31 to −0.83 for O."]}, "run_times": {"this_property": ["r²SCAN DFPT Γ-point phonons, permittivity and Born charges with their ground state (28 atoms, 24 k-points, further k-points of its own for the field's response): 1.7 min on 16 vCPUs (AMD EPYC)."]}}